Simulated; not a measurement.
{"formula": "Pb5O4(SO4)", "space_group": "P2_1/c", "property": "point defect", "of": {"defect": "O vacancy", "site": ["O", "4e", 0.1422, 0.668, 0.2107]}, "method": {"name": "HSE06 supercell at one k-point, with the atoms held where r²SCAN left them after a search in PBEsol, and corrected for its size", "program": "VASP 6.6.1, with our DFT code for the band gap and the permittivities, and pydefect 0.10.1 for the correction", "known_error": "Seven anion vacancies' levels were 0.5 eV from measured ones on average."}, "notes": ["In such a compound of Pb, HSE06's gap may be too wide as well as too narrow, and the levels' depths err with it.", "The remaining notes are on the crystal's structure and ground state.", "The gap in r²SCAN is typically 20 to 30% too narrow, by our tests.", "With spin–orbit coupling a gap in r²SCAN is usually too narrow, so it needn't be nearer the real one than the gap without."], "caution": "Some of these results are doubtful; see the notes after them.", "values": {"host_band_gap_eV": 3.45, "stable_charges": [2, 0], "further_charges_may_be_stable": true, "transition_levels": [{"charges": "+2/0", "above_valence_band_eV": 2.21, "below_conduction_band_eV": 1.24}]}, "structure": {"cell": {"a": 7.324, "b": 11.988, "c": 11.62, "beta": 91.23}, "sites": [["Pb", "4e", 0.1039, 0.2382, 0.3824], ["Pb", "4e", 0.1226, 0.5901, 0.8925], ["Pb", "4e", 0.1363, 0.5856, 0.3804], ["Pb", "4e", 0.3764, 0.7484, 0.6184], ["Pb", "4e", 0.3772, 0.0618, 0.6156], ["S", "4e", 0.3579, 0.0988, 0.1527], ["O", "4e", 0.1331, 0.7325, 0.4929], ["O", "4e", 0.1319, 0.0841, 0.4902], ["O", "4e", 0.1422, 0.668, 0.2107], ["O", "4e", 0.2025, 0.1757, 0.1259], ["O", "4e", 0.3244, -0.0104, 0.0993], ["O", "4e", 0.3741, 0.0863, 0.2808], ["O", "4e", 0.3904, 0.5946, 0.005], ["O", "4e", 0.4709, 0.6514, 0.3887]], "relaxed_in": "r²SCAN", "starting_structure": "a measured one from the Crystallography Open Database"}, "ground_state": {"method": "r²SCAN", "program": "our DFT code", "energy_above_hull_meV_per_atom": 0, "magnetic_order": "none"}, "notes_on_the_results": {"notes": ["Charges from +2 to 0 were calculated, in a supercell of 112 atoms whose images lie 13.6 Å apart. There, at one mean-value k-point, away from Γ, VASP relaxed nine defect structures with PBEsol, and then, with r²SCAN, the best at each charge that the defect held. A relaxation stops, often at its first step in the second functional, once it is predicted to gain under 4 meV more in the first or 8 meV in the second, and that gain is counted. One that runs out of steps may have up to 50 meV left. The size correction (after Kumagai and Oba) uses a static permittivity of 14 to 22 by axis. Of three sites it is on the one that is lowest at a charge of +2, by 2.15 and 2.16 eV in PBEsol. Its other charges were started only there, and on another site its levels may differ. Of the eight sites that O has, only three were calculated.", "VASP then ran HSE06 on three of the defect's structures and on the perfect cell, with the atoms held. Those are the states that were stable in r²SCAN or might become so, and the hybrid hasn't tested any other charge. The valence-band top is the perfect cell's highest level, moved by r²SCAN's step from its k-point to the true top, and the gap of 3.4 eV is HSE06's by our DFT code. These values leave out spin–orbit coupling, which narrows the ground state's gap by 0.13 eV.", "As the Fermi level rises through the gap, the defect's charge goes from +2 to 0. (+2/0) lies 2.21 eV above the valence-band top and 1.24 eV below the conduction-band bottom. It takes more than one electron at once, but there the charge +1 lies 0.09 eV higher, so near that a negative U isn't shown. No negative state was found to be stable in the gap.", "Counting from the valence-band top, the study from r²SCAN's energies, in the same gap, has (+2/0) at 2.15 eV.", "At a charge of +2, its 3 nearest Pb (at first 2.21 to 2.28 Å away) move about 0.45 Å outwards. At a charge of 0, its 3 nearest Pb (at first 2.21 to 2.28 Å away) move about 0.15 Å inwards.", "No run was made at a negative charge, since the search stops where PBEsol shows no level of the defect's own for more electrons, so such a state isn't ruled out.", "The remaining notes are on the crystal's structure and ground state.", "The ground state's band edges weren't searched for again with spin–orbit coupling, so its gap with that may be too wide."]}, "run_times": {"this_property": ["Our DFT code, r²SCAN single point, 2 runs (56 atoms): 18 s (8 k-points) and 55 s (40 k-points) on 16 vCPUs (Intel Xeon).", "Our DFT code, HSE06 single point with band energies (56 atoms, 6 k-points, bands at 1 k-point): 5.1 min on 32 vCPUs (Intel Xeon).", "Our DFT code, r²SCAN single point with band energies (56 atoms, 24 k-points, bands at 4 k-points): 36 s on 16 vCPUs (Intel Xeon).", "Our DFT code, r²SCAN DFPT Γ-point phonons, permittivity and Born charges with their ground state (56 atoms, 16 k-points, further k-points of its own for the field's response): 11 min on 16 vCPUs (Intel Xeon).", "pydefect, finite-size charge corrections, 10 runs: 2 to 3 s each on 4 vCPUs (AMD EPYC), summing to 28 s.", "Its runs, timed or not, include those on the perfect crystal, and the semilocal search for the defect's structures."]}}